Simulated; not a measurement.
{"series": "On bare wurtzite ZnO(10-10), one Zn atom takes 2 of an anionic ligand", "what_changes": "the ligand", "about": "These values are gathered from the members' own records, and the series may have further members that aren't given here. A pair of members is compared in the methods that have both. The methods disagree on it if two put it in opposite orders, each by more than any stated margin, and it's otherwise too close to tell if one is within that margin. Signs are counted likewise. A percentage is null where the mean size is within the margin. Agreement between methods doesn't show that they're right.", "quantities": [{"quantity": "the energy to take up the last ligand from its acid, in eV", "methods_and_checks": ["A model of a step in thermal atomic layer etching. Materials and reagents are varied systematically, so this pair needn't be a known or workable etch. Each value is the energy of its equation's right side less the left, so a large positive one is a very unfavourable step. What isn't in square brackets is a gas. Each gas is the one written molecule, though some would condense or form dimers, as those of Al and Ga do strongly. Plane-wave PAW DFT, with no zero-point terms. Learned potentials proposed the structures, r²SCAN+rVV10 converged them, and any other method is a single point on those. RPBE has no dispersion term, so can put a state that dispersion binds, as it does a large adsorbed molecule, far too high. This sort missed our check against whether acetylacetone etches oxide powders continuously, a little or not at all, which tests only an order. Over 9 cases, the energy of an atom's whole removal from one flat face in r²SCAN+rVV10 put 7 of 20 like pairs (35%) in the measured order, where the mark was 75% and chance gives 50%. So these energies alone don't tell which oxides an acid etches. No other acid was tested. Split afterwards, 4 of 6 pairs of one valence were right, but only 3 of the other 14. The likely reason is that these energies lack the entropy of the gas that is used up, and so favour a metal that takes more ligands. With two or more ligands on the atom, one search alone can miss a far lower form. "], "members": [{"member": "CF₃COO", "note": "[Zn with 1 CF₃COO, 1 H] + CF₃COOH → [Zn with 2 CF₃COO, 2 H]. By a learned potential, the surface with 2 CF₃COO on its Zn atom and 2 H on its O atoms is metastable by about 0.7 eV.", "r²SCAN+rVV10": -2.06, "HSE06-D3(BJ)": -1.89, "rev-vdW-DF2": -1.7, "RPBE": -0.75, "ωB97M-V": -2.09}, {"member": "CH₃COO", "note": "[Zn with 1 CH₃COO, 1 H] + CH₃COOH → [Zn with 2 CH₃COO, 2 H]. With 2 CH₃COO, 1 of the surface's own O has changed site. That state's energy includes this, on which the methods can differ much. By a learned potential, the surface with 2 CH₃COO on its Zn atom and 2 H on its O atoms is metastable by about 0.5 eV.", "r²SCAN+rVV10": -1.96, "HSE06-D3(BJ)": -1.84, "rev-vdW-DF2": -1.7, "RPBE": -0.77, "ωB97M-V": -2.06}, {"member": "HCOO", "note": "[Zn with 1 HCOO, 1 H] + HCOOH → [Zn with 2 HCOO, 2 H]. By a learned potential, the surface with 2 HCOO on its Zn atom and 2 H on its O atoms is metastable by about 0.8 eV.", "r²SCAN+rVV10": -1.73, "HSE06-D3(BJ)": -1.62, "rev-vdW-DF2": -1.44, "RPBE": -0.73, "ωB97M-V": -1.74}, {"member": "Me₂amd", "note": "[Zn with 1 Me₂amd, 1 H] + H(Me₂amd) → [Zn with 2 Me₂amd, 2 H]. With 2 Me₂amd, the Zn atom has moved 4.1 Å from its site, and is already partly removed. Me₂amd is N,N'-dimethylacetamidinate. By a learned potential, the surface with 2 Me₂amd on its Zn atom and 2 H on its O atoms is metastable by about 0.5 eV. Its own record lists a doubt.", "r²SCAN+rVV10": -1.66, "HSE06-D3(BJ)": -1.65, "rev-vdW-DF2": -1.45, "RPBE": -0.45}, {"member": "OCH₃", "note": "[Zn with 1 OCH₃, 1 H] + CH₃OH → [Zn with 2 OCH₃, 2 H]. With 1 OCH₃, 1 of the surface's own O has changed site. That state's energy includes this, on which the methods can differ much. With 2 OCH₃, 1 of the surface's own O has changed site. That state's energy includes this, on which the methods can differ much.", "r²SCAN+rVV10": -1.42, "HSE06-D3(BJ)": -1.38, "rev-vdW-DF2": -1.28, "RPBE": -0.7, "ωB97M-V": -1.4}, {"member": "OiPr", "note": "[Zn with 1 OiPr, 1 H] + iPrOH → [Zn with 2 OiPr, 2 H]. With 2 OiPr, 1 of the surface's own O has changed site. That state's energy includes this, on which the methods can differ much. OiPr is isopropoxide.", "r²SCAN+rVV10": -1.69, "HSE06-D3(BJ)": -1.6, "rev-vdW-DF2": -1.41, "RPBE": -0.13, "ωB97M-V": -1.71}, {"member": "SCH₃", "note": "[Zn with 1 SCH₃, 1 H] + CH₃SH → [Zn with 2 SCH₃, 2 H]. With 2 SCH₃, the Zn atom has moved 4.1 Å from its site, and is already partly removed.", "r²SCAN+rVV10": -1.82, "HSE06-D3(BJ)": -1.89, "rev-vdW-DF2": -1.68, "RPBE": -1.22, "ωB97M-V": -1.84}, {"member": "acac", "note": "[Zn with 1 acac, 1 H] + Hacac → [Zn with 2 acac, 2 H]. With 2 acac, the Zn atom has moved 4.4 Å from its site, and is already partly removed. acac is acetylacetonate. By a learned potential, the surface with 2 acac on its Zn atom and 2 H on its O atoms is metastable by about 0.7 eV. Its own record lists a doubt.", "r²SCAN+rVV10": -1.7, "HSE06-D3(BJ)": -1.67, "rev-vdW-DF2": -1.35, "RPBE": -0.12, "ωB97M-V": -1.83}, {"member": "acnac", "note": "[Zn with 1 acnac, 1 H] + Hacnac → [Zn with 2 acnac, 2 H]. With 2 acnac, the Zn atom has moved 4.4 Å from its site, and is already partly removed. acnac is 4-iminopent-2-en-2-olate. By a learned potential, the surface with 2 acnac on its Zn atom and 2 H on its O atoms is metastable by about 0.4 eV. Its own record lists a doubt.", "r²SCAN+rVV10": -2.0, "HSE06-D3(BJ)": -1.95, "rev-vdW-DF2": -1.63, "RPBE": 0.06, "ωB97M-V": -2.17}, {"member": "dmae", "note": "[Zn with 1 dmae, 1 H] + Hdmae → [Zn with 2 dmae, 2 H]. With 1 dmae, 1 of the surface's own O has changed site. That state's energy includes this, on which the methods can differ much. With 2 dmae, 1 of the surface's own O has changed site. That state's energy includes this, on which the methods can differ much. dmae is 2-dimethylaminoethoxide. Its own record lists a doubt.", "r²SCAN+rVV10": -2.34, "HSE06-D3(BJ)": -2.26, "rev-vdW-DF2": -2.01, "RPBE": -0.6, "ωB97M-V": -2.42}, {"member": "hfac", "note": "[Zn with 1 hfac, 1 H] + Hhfac → [Zn with 2 hfac, 2 H]. hfac is hexafluoroacetylacetonate. By DFT, the surface with 2 hfac on its Zn atom and 2 H on its O atoms is metastable by about 0.6 eV. Its own record lists a doubt.", "r²SCAN+rVV10": -1.81, "HSE06-D3(BJ)": -1.66, "rev-vdW-DF2": -1.46, "RPBE": -0.38, "ωB97M-V": -1.85}, {"member": "tfac", "note": "[Zn with 1 tfac, 1 H] + Htfac → [Zn with 2 tfac, 2 H]. tfac is trifluoroacetylacetonate. By a learned potential, the surface with 2 tfac on its Zn atom and 2 H on its O atoms is metastable by about 0.8 eV. Its own record lists a doubt.", "r²SCAN+rVV10": -1.75, "HSE06-D3(BJ)": -1.6, "rev-vdW-DF2": -1.35, "RPBE": -0.2, "ωB97M-V": -1.83}], "agreement": {"margin": 0.03, "all methods but RPBE": {"on_each_member's_sign": {"agree": 12, "disagree": 0}, "on_each_pair's_order": {"agree": 43, "disagree": 11, "too_close_to_tell": 12}}, "all methods": {"on_each_member's_sign": {"agree": 11, "disagree": 1}, "on_each_pair's_order": {"agree": 24, "disagree": 31, "too_close_to_tell": 11}}, "HSE06-D3(BJ) against r²SCAN+rVV10": {"on_each_member's_sign": {"agree": 12, "disagree": 0}, "on_each_pair's_order": {"agree": 50, "disagree": 4, "too_close_to_tell": 12}, "mean_difference": 0.0775, "mean_absolute_difference_as_percent_of_the_mean_size": 4.9, "mean_absolute_difference_in_changes_between_members_as_percent_of_their_mean_size": 30.4}, "rev-vdW-DF2 against r²SCAN+rVV10": {"on_each_member's_sign": {"agree": 12, "disagree": 0}, "on_each_pair's_order": {"agree": 48, "disagree": 5, "too_close_to_tell": 13}, "mean_difference": 0.29, "mean_absolute_difference_as_percent_of_the_mean_size": 15.9, "mean_absolute_difference_in_changes_between_members_as_percent_of_their_mean_size": 38.1}, "ωB97M-V against r²SCAN+rVV10": {"on_each_member's_sign": {"agree": 11, "disagree": 0}, "on_each_pair's_order": {"agree": 43, "disagree": 1, "too_close_to_tell": 11}, "mean_difference": -0.06, "mean_absolute_difference_as_percent_of_the_mean_size": 3.5, "mean_absolute_difference_in_changes_between_members_as_percent_of_their_mean_size": 24.5}, "RPBE against r²SCAN+rVV10": {"on_each_member's_sign": {"agree": 11, "disagree": 1}, "on_each_pair's_order": {"agree": 33, "disagree": 25, "too_close_to_tell": 8}, "mean_difference": 1.33, "mean_absolute_difference_as_percent_of_the_mean_size": 72.7, "mean_absolute_difference_in_changes_between_members_as_percent_of_their_mean_size": 184.3}}}, {"quantity": "the energy for the atom to leave with its ligands, in eV", "methods_and_checks": ["A model of a step in thermal atomic layer etching. Materials and reagents are varied systematically, so this pair needn't be a known or workable etch. Each value is the energy of its equation's right side less the left, so a large positive one is a very unfavourable step. What isn't in square brackets is a gas. Each gas is the one written molecule, though some would condense or form dimers, as those of Al and Ga do strongly. Plane-wave PAW DFT, with no zero-point terms. Learned potentials proposed the structures, r²SCAN+rVV10 converged them, and any other method is a single point on those. RPBE has no dispersion term, so can put a state that dispersion binds, as it does a large adsorbed molecule, far too high. This sort missed our check against whether acetylacetone etches oxide powders continuously, a little or not at all, which tests only an order. Over 9 cases, the energy of an atom's whole removal from one flat face in r²SCAN+rVV10 put 7 of 20 like pairs (35%) in the measured order, where the mark was 75% and chance gives 50%. So these energies alone don't tell which oxides an acid etches. No other acid was tested. Split afterwards, 4 of 6 pairs of one valence were right, but only 3 of the other 14. The likely reason is that these energies lack the entropy of the gas that is used up, and so favour a metal that takes more ligands. With two or more ligands on the atom, one search alone can miss a far lower form. "], "members": [{"member": "CF₃COO", "note": "[Zn with 2 CF₃COO, 2 H] → [vacancy, 2 H] + Zn(CF₃COO)₂. By a learned potential, the surface with 2 CF₃COO on its Zn atom and 2 H on its O atoms is metastable by about 0.7 eV.", "r²SCAN+rVV10": 4.3, "HSE06-D3(BJ)": 4.18, "rev-vdW-DF2": 3.57, "RPBE": 1.84, "ωB97M-V": 4.31}, {"member": "CH₃COO", "note": "[Zn with 2 CH₃COO, 2 H] → [vacancy, 2 H] + Zn(CH₃COO)₂. With 2 CH₃COO, 1 of the surface's own O has changed site. That state's energy includes this, on which the methods can differ much. By a learned potential, the surface with 2 CH₃COO on its Zn atom and 2 H on its O atoms is metastable by about 0.5 eV.", "r²SCAN+rVV10": 3.98, "HSE06-D3(BJ)": 3.9, "rev-vdW-DF2": 3.38, "RPBE": 1.68, "ωB97M-V": 4.05}, {"member": "HCOO", "note": "[Zn with 2 HCOO, 2 H] → [vacancy, 2 H] + Zn(HCOO)₂. By a learned potential, the surface with 2 HCOO on its Zn atom and 2 H on its O atoms is metastable by about 0.8 eV.", "r²SCAN+rVV10": 3.81, "HSE06-D3(BJ)": 3.72, "rev-vdW-DF2": 3.16, "RPBE": 1.73, "ωB97M-V": 3.77}, {"member": "Me₂amd", "note": "[Zn with 2 Me₂amd, 2 H] → [vacancy, 2 H] + Zn(Me₂amd)₂. With 2 Me₂amd, the Zn atom has moved 4.1 Å from its site, and is already partly removed. By a learned potential, the surface with 2 Me₂amd on its Zn atom and 2 H on its O atoms is metastable by about 0.5 eV. Its own record lists a doubt.", "r²SCAN+rVV10": 4.2, "HSE06-D3(BJ)": 4.15, "rev-vdW-DF2": 3.62, "RPBE": 1.45, "ωB97M-V": 4.27}, {"member": "OCH₃", "note": "[Zn with 2 OCH₃, 2 H] → [vacancy, 2 H] + Zn(OCH₃)₂. With 2 OCH₃, 1 of the surface's own O has changed site. That state's energy includes this, on which the methods can differ much.", "r²SCAN+rVV10": 3.78, "HSE06-D3(BJ)": 3.68, "rev-vdW-DF2": 3.2, "RPBE": 1.78, "ωB97M-V": 3.77}, {"member": "OiPr", "note": "[Zn with 2 OiPr, 2 H] → [vacancy, 2 H] + Zn(OiPr)₂. With 2 OiPr, 1 of the surface's own O has changed site. That state's energy includes this, on which the methods can differ much.", "r²SCAN+rVV10": 3.98, "HSE06-D3(BJ)": 3.9, "rev-vdW-DF2": 3.28, "RPBE": 1.22, "ωB97M-V": 4.03}, {"member": "SCH₃", "note": "[Zn with 2 SCH₃, 2 H] → [vacancy, 2 H] + Zn(SCH₃)₂. With 2 SCH₃, the Zn atom has moved 4.1 Å from its site, and is already partly removed.", "r²SCAN+rVV10": 3.65, "HSE06-D3(BJ)": 3.72, "rev-vdW-DF2": 3.14, "RPBE": 1.8, "ωB97M-V": 3.63}, {"member": "acac", "note": "[Zn with 2 acac, 2 H] → [vacancy, 2 H] + Zn(acac)₂. With 2 acac, the Zn atom has moved 4.4 Å from its site, and is already partly removed. By a learned potential, the surface with 2 acac on its Zn atom and 2 H on its O atoms is metastable by about 0.7 eV. Its own record lists a doubt.", "r²SCAN+rVV10": 3.21, "HSE06-D3(BJ)": 3.19, "rev-vdW-DF2": 2.6, "RPBE": 0.29, "ωB97M-V": 3.3}, {"member": "acnac", "note": "[Zn with 2 acnac, 2 H] → [vacancy, 2 H] + Zn(acnac)₂. With 2 acnac, the Zn atom has moved 4.4 Å from its site, and is already partly removed. By a learned potential, the surface with 2 acnac on its Zn atom and 2 H on its O atoms is metastable by about 0.4 eV. Its own record lists a doubt.", "r²SCAN+rVV10": 3.43, "HSE06-D3(BJ)": 3.39, "rev-vdW-DF2": 2.79, "RPBE": 0.09, "ωB97M-V": 3.57}, {"member": "dmae", "note": "[Zn with 2 dmae, 2 H] → [vacancy, 2 H] + Zn(dmae)₂. With 2 dmae, 1 of the surface's own O has changed site. That state's energy includes this, on which the methods can differ much. Its own record lists a doubt.", "r²SCAN+rVV10": 4.69, "HSE06-D3(BJ)": 4.65, "rev-vdW-DF2": 4.0, "RPBE": 1.49, "ωB97M-V": 4.83}, {"member": "hfac", "note": "[Zn with 2 hfac, 2 H] → [vacancy, 2 H] + Zn(hfac)₂. By DFT, the surface with 2 hfac on its Zn atom and 2 H on its O atoms is metastable by about 0.6 eV. Its own record lists a doubt.", "r²SCAN+rVV10": 3.31, "HSE06-D3(BJ)": 3.1, "rev-vdW-DF2": 2.61, "RPBE": 0.29, "ωB97M-V": 3.36}, {"member": "tfac", "note": "[Zn with 2 tfac, 2 H] → [vacancy, 2 H] + Zn(tfac)₂. By a learned potential, the surface with 2 tfac on its Zn atom and 2 H on its O atoms is metastable by about 0.8 eV. Its own record lists a doubt.", "r²SCAN+rVV10": 3.27, "HSE06-D3(BJ)": 3.07, "rev-vdW-DF2": 2.54, "RPBE": 0.22, "ωB97M-V": 3.32}], "agreement": {"margin": 0.03, "all methods but RPBE": {"on_each_member's_sign": {"agree": 12, "disagree": 0}, "on_each_pair's_order": {"agree": 58, "disagree": 5, "too_close_to_tell": 3}}, "all methods": {"on_each_member's_sign": {"agree": 12, "disagree": 0}, "on_each_pair's_order": {"agree": 40, "disagree": 24, "too_close_to_tell": 2}}, "HSE06-D3(BJ) against r²SCAN+rVV10": {"on_each_member's_sign": {"agree": 12, "disagree": 0}, "on_each_pair's_order": {"agree": 58, "disagree": 3, "too_close_to_tell": 5}, "mean_difference": -0.08, "mean_absolute_difference_as_percent_of_the_mean_size": 2.4, "mean_absolute_difference_in_changes_between_members_as_percent_of_their_mean_size": 16.0}, "rev-vdW-DF2 against r²SCAN+rVV10": {"on_each_member's_sign": {"agree": 12, "disagree": 0}, "on_each_pair's_order": {"agree": 60, "disagree": 2, "too_close_to_tell": 4}, "mean_difference": -0.643, "mean_absolute_difference_as_percent_of_the_mean_size": 16.9, "mean_absolute_difference_in_changes_between_members_as_percent_of_their_mean_size": 15.1}, "ωB97M-V against r²SCAN+rVV10": {"on_each_member's_sign": {"agree": 12, "disagree": 0}, "on_each_pair's_order": {"agree": 63, "disagree": 0, "too_close_to_tell": 3}, "mean_difference": 0.05, "mean_absolute_difference_as_percent_of_the_mean_size": 1.6, "mean_absolute_difference_in_changes_between_members_as_percent_of_their_mean_size": 12.6}, "RPBE against r²SCAN+rVV10": {"on_each_member's_sign": {"agree": 12, "disagree": 0}, "on_each_pair's_order": {"agree": 42, "disagree": 20, "too_close_to_tell": 4}, "mean_difference": -2.64, "mean_absolute_difference_as_percent_of_the_mean_size": 69.6, "mean_absolute_difference_in_changes_between_members_as_percent_of_their_mean_size": 109.6}}}, {"quantity": "the energy of the whole removal from this site, in eV", "methods_and_checks": ["A model of a step in thermal atomic layer etching. Materials and reagents are varied systematically, so this pair needn't be a known or workable etch. Each value is the energy of its equation's right side less the left, so a large positive one is a very unfavourable step. What isn't in square brackets is a gas. Each gas is the one written molecule, though some would condense or form dimers, as those of Al and Ga do strongly. Plane-wave PAW DFT, with no zero-point terms. Learned potentials proposed the structures, r²SCAN+rVV10 converged them, and any other method is a single point on those. RPBE has no dispersion term, so can put a state that dispersion binds, as it does a large adsorbed molecule, far too high. This sort missed our check against whether acetylacetone etches oxide powders continuously, a little or not at all, which tests only an order. Over 9 cases, the energy of an atom's whole removal from one flat face in r²SCAN+rVV10 put 7 of 20 like pairs (35%) in the measured order, where the mark was 75% and chance gives 50%. So these energies alone don't tell which oxides an acid etches. No other acid was tested. Split afterwards, 4 of 6 pairs of one valence were right, but only 3 of the other 14. The likely reason is that these energies lack the entropy of the gas that is used up, and so favour a metal that takes more ligands. With two or more ligands on the atom, one search alone can miss a far lower form. "], "members": [{"member": "CF₃COO", "note": "[surface] + 2 CF₃COOH → [vacancy, 2 H] + Zn(CF₃COO)₂.", "r²SCAN+rVV10": -0.28, "HSE06-D3(BJ)": -0.19, "rev-vdW-DF2": -0.32, "RPBE": -0.54, "ωB97M-V": -0.35}, {"member": "CH₃COO", "note": "[surface] + 2 CH₃COOH → [vacancy, 2 H] + Zn(CH₃COO)₂.", "r²SCAN+rVV10": -0.36, "HSE06-D3(BJ)": -0.27, "rev-vdW-DF2": -0.4, "RPBE": -0.58, "ωB97M-V": -0.43}, {"member": "HCOO", "note": "[surface] + 2 HCOOH → [vacancy, 2 H] + Zn(HCOO)₂.", "r²SCAN+rVV10": -0.32, "HSE06-D3(BJ)": -0.23, "rev-vdW-DF2": -0.36, "RPBE": -0.56, "ωB97M-V": -0.38}, {"member": "Me₂amd", "note": "[surface] + 2 H(Me₂amd) → [vacancy, 2 H] + Zn(Me₂amd)₂. Its own record lists a doubt.", "r²SCAN+rVV10": 0.13, "HSE06-D3(BJ)": 0.15, "rev-vdW-DF2": 0.04, "RPBE": -0.06, "ωB97M-V": 0.1}, {"member": "OCH₃", "note": "[surface] + 2 CH₃OH → [vacancy, 2 H] + Zn(OCH₃)₂.", "r²SCAN+rVV10": 0.98, "HSE06-D3(BJ)": 1.06, "rev-vdW-DF2": 0.7, "RPBE": 0.44, "ωB97M-V": 0.95}, {"member": "OiPr", "note": "[surface] + 2 iPrOH → [vacancy, 2 H] + Zn(OiPr)₂.", "r²SCAN+rVV10": 0.8, "HSE06-D3(BJ)": 0.9, "rev-vdW-DF2": 0.57, "RPBE": 0.45, "ωB97M-V": 0.8}, {"member": "SCH₃", "note": "[surface] + 2 CH₃SH → [vacancy, 2 H] + Zn(SCH₃)₂.", "r²SCAN+rVV10": -0.2, "HSE06-D3(BJ)": -0.26, "rev-vdW-DF2": -0.41, "RPBE": -0.74, "ωB97M-V": -0.24}, {"member": "acac", "note": "[surface] + 2 Hacac → [vacancy, 2 H] + Zn(acac)₂. Its own record lists a doubt.", "r²SCAN+rVV10": -0.9, "HSE06-D3(BJ)": -0.82, "rev-vdW-DF2": -0.81, "RPBE": -0.91, "ωB97M-V": -1.04}, {"member": "acnac", "note": "[surface] + 2 Hacnac → [vacancy, 2 H] + Zn(acnac)₂. Its own record lists a doubt.", "r²SCAN+rVV10": -0.77, "HSE06-D3(BJ)": -0.68, "rev-vdW-DF2": -0.71, "RPBE": -0.76, "ωB97M-V": -0.84}, {"member": "dmae", "note": "[surface] + 2 Hdmae → [vacancy, 2 H] + Zn(dmae)₂. Its own record lists a doubt.", "r²SCAN+rVV10": -0.24, "HSE06-D3(BJ)": -0.05, "rev-vdW-DF2": -0.28, "RPBE": -0.06, "ωB97M-V": -0.23}, {"member": "hfac", "note": "[surface] + 2 Hhfac → [vacancy, 2 H] + Zn(hfac)₂. Its own record lists a doubt.", "r²SCAN+rVV10": -1.13, "HSE06-D3(BJ)": -1.02, "rev-vdW-DF2": -1.02, "RPBE": -1.11, "ωB97M-V": -1.2}, {"member": "tfac", "note": "[surface] + 2 Htfac → [vacancy, 2 H] + Zn(tfac)₂. Its own record lists a doubt.", "r²SCAN+rVV10": -0.97, "HSE06-D3(BJ)": -0.88, "rev-vdW-DF2": -0.86, "RPBE": -0.95, "ωB97M-V": -1.11}], "agreement": {"margin": 0.03, "all methods but RPBE": {"on_each_member's_sign": {"agree": 12, "disagree": 0}, "on_each_pair's_order": {"agree": 61, "disagree": 3, "too_close_to_tell": 2}}, "all methods": {"on_each_member's_sign": {"agree": 11, "disagree": 1}, "on_each_pair's_order": {"agree": 57, "disagree": 4, "too_close_to_tell": 5}}, "HSE06-D3(BJ) against r²SCAN+rVV10": {"on_each_member's_sign": {"agree": 12, "disagree": 0}, "on_each_pair's_order": {"agree": 62, "disagree": 2, "too_close_to_tell": 2}, "mean_difference": 0.0808, "mean_absolute_difference_as_percent_of_the_mean_size": 15.4, "mean_absolute_difference_in_changes_between_members_as_percent_of_their_mean_size": 7.6}, "rev-vdW-DF2 against r²SCAN+rVV10": {"on_each_member's_sign": {"agree": 12, "disagree": 0}, "on_each_pair's_order": {"agree": 62, "disagree": 3, "too_close_to_tell": 1}, "mean_difference": -0.05, "mean_absolute_difference_as_percent_of_the_mean_size": 18.9, "mean_absolute_difference_in_changes_between_members_as_percent_of_their_mean_size": 20.6}, "ωB97M-V against r²SCAN+rVV10": {"on_each_member's_sign": {"agree": 12, "disagree": 0}, "on_each_pair's_order": {"agree": 64, "disagree": 0, "too_close_to_tell": 2}, "mean_difference": -0.0592, "mean_absolute_difference_as_percent_of_the_mean_size": 10.3, "mean_absolute_difference_in_changes_between_members_as_percent_of_their_mean_size": 7.0}, "RPBE against r²SCAN+rVV10": {"on_each_member's_sign": {"agree": 11, "disagree": 1}, "on_each_pair's_order": {"agree": 57, "disagree": 4, "too_close_to_tell": 5}, "mean_difference": -0.177, "mean_absolute_difference_as_percent_of_the_mean_size": 36.4, "mean_absolute_difference_in_changes_between_members_as_percent_of_their_mean_size": 35.5}}}, {"quantity": "the energy of the whole removal from the bulk crystal, in eV", "methods_and_checks": ["A model of a step in thermal atomic layer etching. Materials and reagents are varied systematically, so this pair needn't be a known or workable etch. Each value is the energy of its equation's right side less the left, so a large positive one is a very unfavourable step. What isn't in square brackets is a gas. Each gas is the one written molecule, though some would condense or form dimers, as those of Al and Ga do strongly. Plane-wave PAW DFT, with no zero-point terms. Learned potentials proposed the structures, r²SCAN+rVV10 converged them, and any other method is a single point on those. RPBE has no dispersion term, so can put a state that dispersion binds, as it does a large adsorbed molecule, far too high. This sort missed our check against whether acetylacetone etches oxide powders continuously, a little or not at all, which tests only an order. Over 9 cases, the energy of an atom's whole removal from one flat face in r²SCAN+rVV10 put 7 of 20 like pairs (35%) in the measured order, where the mark was 75% and chance gives 50%. So these energies alone don't tell which oxides an acid etches. No other acid was tested. Split afterwards, 4 of 6 pairs of one valence were right, but only 3 of the other 14. The likely reason is that these energies lack the entropy of the gas that is used up, and so favour a metal that takes more ligands. With two or more ligands on the atom, one search alone can miss a far lower form. "], "members": [{"member": "CF₃COO", "note": "[Zn's share of the crystal] + 2 CF₃COOH → Zn(CF₃COO)₂ + H₂O.", "r²SCAN+rVV10": 0.96, "HSE06-D3(BJ)": 0.96, "rev-vdW-DF2": 0.78, "RPBE": 0.22, "ωB97M-V": 0.91}, {"member": "CH₃COO", "note": "[Zn's share of the crystal] + 2 CH₃COOH → Zn(CH₃COO)₂ + H₂O.", "r²SCAN+rVV10": 0.89, "HSE06-D3(BJ)": 0.89, "rev-vdW-DF2": 0.7, "RPBE": 0.18, "ωB97M-V": 0.83}, {"member": "HCOO", "note": "[Zn's share of the crystal] + 2 HCOOH → Zn(HCOO)₂ + H₂O.", "r²SCAN+rVV10": 0.93, "HSE06-D3(BJ)": 0.93, "rev-vdW-DF2": 0.74, "RPBE": 0.2, "ωB97M-V": 0.87}, {"member": "Me₂amd", "note": "[Zn's share of the crystal] + 2 H(Me₂amd) → Zn(Me₂amd)₂ + H₂O. Its own record lists a doubt.", "r²SCAN+rVV10": 1.37, "HSE06-D3(BJ)": 1.3, "rev-vdW-DF2": 1.14, "RPBE": 0.7, "ωB97M-V": 1.36}, {"member": "OCH₃", "note": "[Zn's share of the crystal] + 2 CH₃OH → Zn(OCH₃)₂ + H₂O.", "r²SCAN+rVV10": 2.22, "HSE06-D3(BJ)": 2.21, "rev-vdW-DF2": 1.8, "RPBE": 1.2, "ωB97M-V": 2.21}, {"member": "OiPr", "note": "[Zn's share of the crystal] + 2 iPrOH → Zn(OiPr)₂ + H₂O.", "r²SCAN+rVV10": 2.04, "HSE06-D3(BJ)": 2.06, "rev-vdW-DF2": 1.67, "RPBE": 1.2, "ωB97M-V": 2.06}, {"member": "SCH₃", "note": "[Zn's share of the crystal] + 2 CH₃SH → Zn(SCH₃)₂ + H₂O.", "r²SCAN+rVV10": 1.04, "HSE06-D3(BJ)": 0.9, "rev-vdW-DF2": 0.69, "RPBE": 0.01, "ωB97M-V": 1.02}, {"member": "acac", "note": "[Zn's share of the crystal] + 2 Hacac → Zn(acac)₂ + H₂O. Its own record lists a doubt.", "r²SCAN+rVV10": 0.34, "HSE06-D3(BJ)": 0.34, "rev-vdW-DF2": 0.29, "RPBE": -0.16, "ωB97M-V": 0.22}, {"member": "acnac", "note": "[Zn's share of the crystal] + 2 Hacnac → Zn(acnac)₂ + H₂O. Its own record lists a doubt.", "r²SCAN+rVV10": 0.48, "HSE06-D3(BJ)": 0.48, "rev-vdW-DF2": 0.39, "RPBE": 0.0, "ωB97M-V": 0.42}, {"member": "dmae", "note": "[Zn's share of the crystal] + 2 Hdmae → Zn(dmae)₂ + H₂O. Its own record lists a doubt.", "r²SCAN+rVV10": 1.01, "HSE06-D3(BJ)": 1.11, "rev-vdW-DF2": 0.82, "RPBE": 0.7, "ωB97M-V": 1.03}, {"member": "hfac", "note": "[Zn's share of the crystal] + 2 Hhfac → Zn(hfac)₂ + H₂O. Its own record lists a doubt.", "r²SCAN+rVV10": 0.12, "HSE06-D3(BJ)": 0.13, "rev-vdW-DF2": 0.08, "RPBE": -0.35, "ωB97M-V": 0.06}, {"member": "tfac", "note": "[Zn's share of the crystal] + 2 Htfac → Zn(tfac)₂ + H₂O. Its own record lists a doubt.", "r²SCAN+rVV10": 0.28, "HSE06-D3(BJ)": 0.27, "rev-vdW-DF2": 0.24, "RPBE": -0.2, "ωB97M-V": 0.15}], "agreement": {"margin": 0.03, "all methods but RPBE": {"on_each_member's_sign": {"agree": 12, "disagree": 0}, "on_each_pair's_order": {"agree": 61, "disagree": 2, "too_close_to_tell": 3}}, "all methods": {"on_each_member's_sign": {"agree": 7, "disagree": 3, "too_close_to_tell": 2}, "on_each_pair's_order": {"agree": 57, "disagree": 3, "too_close_to_tell": 6}}, "HSE06-D3(BJ) against r²SCAN+rVV10": {"on_each_member's_sign": {"agree": 12, "disagree": 0}, "on_each_pair's_order": {"agree": 61, "disagree": 1, "too_close_to_tell": 4}, "mean_difference": -0.00833, "mean_absolute_difference_as_percent_of_the_mean_size": 3.1, "mean_absolute_difference_in_changes_between_members_as_percent_of_their_mean_size": 7.4}, "rev-vdW-DF2 against r²SCAN+rVV10": {"on_each_member's_sign": {"agree": 12, "disagree": 0}, "on_each_pair's_order": {"agree": 61, "disagree": 2, "too_close_to_tell": 3}, "mean_difference": -0.195, "mean_absolute_difference_as_percent_of_the_mean_size": 20.0, "mean_absolute_difference_in_changes_between_members_as_percent_of_their_mean_size": 20.2}, "ωB97M-V against r²SCAN+rVV10": {"on_each_member's_sign": {"agree": 12, "disagree": 0}, "on_each_pair's_order": {"agree": 64, "disagree": 0, "too_close_to_tell": 2}, "mean_difference": -0.045, "mean_absolute_difference_as_percent_of_the_mean_size": 5.3, "mean_absolute_difference_in_changes_between_members_as_percent_of_their_mean_size": 7.4}, "RPBE against r²SCAN+rVV10": {"on_each_member's_sign": {"agree": 7, "disagree": 3, "too_close_to_tell": 2}, "on_each_pair's_order": {"agree": 57, "disagree": 3, "too_close_to_tell": 6}, "mean_difference": -0.665, "mean_absolute_difference_as_percent_of_the_mean_size": 68.3, "mean_absolute_difference_in_changes_between_members_as_percent_of_their_mean_size": 35.3}}}]}